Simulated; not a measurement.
{"formula": "Ba2YPdO6", "space_group": "Fm-3m", "property": "relaxed structure and formation energy", "method": {"name": "r²SCAN", "program": "dft", "known_error": "On oxides and halides in our tests, it missed measured formation enthalpies by 0.07 eV per atom and volumes by 1% on average. Its competing phases and elements may have used any of our builds. Put on one zero, their energies agreed within 0.13 meV per atom in nine of ten, but about one magnetic run in fifty ended in another state."}, "notes": ["A learned potential took the relaxation's first steps, and DFT finished it. No distortion of lower symmetry was looked for, except any that an order of spins or orbitals brings, so the crystal may be unstable against one.", "The hull is built from a list of measured and predicted phases of these elements, in the same method. Most of those were relaxed by a learned potential and then loosely by DFT, which in a few left the potential's cell as it was.", "In our tests the cohesive energies of 22 transition metals missed by 0.4 eV per atom on average, and a compound carries its elements' errors in proportion.", "The states at the Fermi level are averaged over about 0.1 eV.", "Our list of phases has no other structure of this formula, so none was compared.", "Without a U, r²SCAN can turn an insulating oxide or halide with moments into a metal.", "r²SCAN can give a metal moments that are too large, or that the real one lacks, and can choose the wrong order."], "caution": "Some of these results are doubtful; see the notes after them.", "structure": {"cell": {"a": 8.346}, "sites": [["Ba", "8c", 0.25, 0.25, 0.25], ["Y", "4a", 0, 0, 0], ["Pd", "4b", 0.5, 0.5, 0.5], ["O", "24e", 0.2637, 0, 0]], "relaxed_in": "r²SCAN", "before_relaxation": {"source": "a calculated one from the Alexandria database", "space_group": "Fm-3m", "cell": {"a": 8.459}, "sites": [["Ba", "8c", 0.25, 0.25, 0.25], ["Y", "4a", 0, 0, 0], ["Pd", "4b", 0.5, 0.5, 0.5], ["O", "24e", 0.2626, 0, 0]]}}, "values": {"formation_energy_eV_per_atom": -2.386, "energy_above_hull_meV_per_atom": 18, "cohesive_energy_eV_per_atom": 5.32, "band_gap_eV": 0.0, "states_at_fermi_level_per_eV_per_atom": 0.54, "unenhanced_sommerfeld_coefficient_mJ_per_K2_per_mol_of_atoms": 1.28, "density_g_per_cm3": 6.47, "volume_Å3_per_atom": 14.54, "magnetic_order": "ferromagnetic", "kind_of_order_is_decided_in_this_method": true, "net_moment_μB_per_formula_unit": 1.0, "dimensions_of_bonding": 3, "is_polar": false, "nearest_neighbours_Å": {"Pd–O": 1.97, "Y–O": 2.2, "Ba–O": 2.95}, "neighbours": {"Ba": "12 O at 2.95 Å [BaO₁₂ cuboctahedron]", "Y": "6 O at 2.20 Å [YO₆ octahedron]", "Pd": "6 O at 1.97 Å [PdO₆ octahedron]", "O": "1 Pd at 1.97 Å, 1 Y at 2.20 Å and 4 Ba at 2.95 Å"}, "shortest_distances_of_other_pairs_Å": {"Ba–Y": 3.61, "Ba–Pd": 3.61}, "lowest_mixture_of_other_formulas": [{"formula": "Ba3YPd2O9", "space_group": "P6_3/mmc", "share_of_atoms": 0.6, "formation_energy_eV_per_atom": -2.156, "structure_is_by_analogy": true}, {"formula": "Ba5Pd2O9", "space_group": "P321", "share_of_atoms": 0.16, "formation_energy_eV_per_atom": -2.133, "structure_is_by_analogy": true}, {"formula": "Y2O3", "space_group": "Ia-3", "share_of_atoms": 0.15, "formation_energy_eV_per_atom": -3.871, "structure_is_from": "the Materials Project"}, {"formula": "BaO2", "space_group": "I4/mmm", "share_of_atoms": 0.09, "formation_energy_eV_per_atom": -2.087, "structure_is_from": "the Materials Project"}], "energy_above_that_mixture_meV_per_atom": 18}, "notes_on_the_results": {"notes": ["Through its 12 O, Ba shares faces with 6 Ba, 4 Y and 4 Pd, and corners with 12 Ba. Through its 6 O, Y shares faces with 8 Ba, and corners with 6 Pd. Through its 6 O, Pd shares faces with 8 Ba, and corners with 6 Y.", "The formation energy is relative to bcc Ba, hcp Y (ferromagnetic in r²SCAN, unlike the real metal; the moments lower that metal by about 40 meV per Y atom), fcc Pd (ferromagnetic in r²SCAN, unlike the real metal; the moments lower that metal by about 10 meV per Pd atom) and O₂ molecules.", "The Pd ions lie on a symmetry axis and, by a rough count from the net moment, may have their d level partly filled. Uniform strains that split it led to no clearly lower state, but no run started from a Jahn–Teller distortion that alternates from ion to ion. So r²SCAN could have missed a gap that needs such a distortion, or an order of the orbitals or charges."]}, "run_times": {"relaxation_and_ground_state": ["The learned potential PET-MAD, first guess at the structure, which DFT may not use (10 atoms): 15 s on 4 vCPUs (AMD EPYC).", "r²SCAN single point, 12 runs: from 7 s (10 atoms, 4×4×4 k-mesh, spin-polarised) to 39 s (20 atoms, 108 k-points, spin-polarised, light settings) on 4 vCPUs, summing to 2.6 min.", "r²SCAN single point, 4 runs (spin-polarised): from 11 s (20 atoms, 108 k-points, light settings) to 45 s (40 atoms, 256 k-points) on 16 vCPUs (AMD EPYC), summing to 92 s.", "r²SCAN relaxation (10 atoms, 7×7×7 k-mesh, spin-polarised, 4 steps): 11 s on 16 vCPUs (AMD EPYC).", "r²SCAN single point with band energies, 2 runs (10 atoms, 1,024 k-points, spin-polarised): 9 s (bands at 13 k-points) and 11 s (bands at 68 k-points) on 16 vCPUs (AMD EPYC).", "Together these used 44 vCPU-minutes."]}}